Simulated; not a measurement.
{"formula": "Gd3Ga5O12", "space_group": "Ia-3d", "property": "electronic permittivity and Born charges", "method": {"name": "HSE06 perturbation theory, with the ions held, on the structure from r²SCAN, in its magnetic order and averaged over that order's domains", "program": "dft", "known_error": "In our tests of HSE06 on 15 magnetic insulators, beside four in which it gave no value or didn't finish, the electronic permittivity was typically 6% from the measured one, and no crystal's mean error was much over 10%, except in two compounds of Eu, whose values were 20 and 51% too high."}, "notes": ["The indices and the reflectance, at normal incidence, hold well below the gap and above the vibrations, and the polarisability is by Clausius and Mossotti's relation.", "Tensors have x along a and y in the plane of a and b, and a Born tensor is that of the atom at its site's listed position, with a row for each direction of the field. An element's sites are numbered in the structure's order.", "The structure's stability wasn't tested in HSE06.", "The remaining notes are on the crystal's structure and ground state.", "The gap in r²SCAN is typically 20 to 30% too narrow, by our tests.", "r²SCAN can choose the wrong magnetic order, or give one to a crystal that really has none."], "caution": "The crystal's structure or ground state is in some doubt; see the notes after the results.", "values": {"electronic_permittivity": 3.75, "refractive_index": 1.94, "principal_refractive_indices": [1.935, 1.935, 1.935], "birefringence": 0.0, "reflectance_below_the_gap": 0.102, "electronic_polarisability_Å3_per_formula_unit": 27.0, "electronic_permittivity_tensor": [[3.75, 0, 0], [0, 3.75, 0], [0, 0, 3.75]], "born_charges_e": [{"site": "Gd", "mean": 3.85, "tensor": [[3.95, 0, 0], [0, 3.8, -0.1], [0, -0.1, 3.8]]}, {"site": "Ga1", "mean": 3.37, "tensor": [[3.37, 0.01, 0.23], [0.23, 3.37, 0.01], [0.01, 0.23, 3.37]]}, {"site": "Ga2", "mean": 2.82, "tensor": [[3.21, 0, 0], [0, 2.62, -0.04], [0, 0.04, 2.62]]}, {"site": "O", "mean": -2.23, "tensor": [[-2.18, 0.01, -0.1], [0.08, -2.09, 0.2], [-0.15, 0.17, -2.41]]}]}, "measured": ["Measured: refractive index 1.94 (single crystal, at 1150 nm).", "Measured: refractive index 1.97 (garnet, single crystal, at 589 nm).", "Measured: refractive index 1.97 (at 589 nm, gemmological index)."], "structure": {"cell": {"a": 12.376}, "sites": [["Gd", "24c", 0.125, 0, 0.25], ["Ga", "16a", 0, 0, 0], ["Ga", "24d", 0.375, 0, 0.25], ["O", "96h", 0.0286, 0.0539, 0.6493]], "relaxed_in": "r²SCAN", "starting_structure": "a measured one from the Crystallography Open Database"}, "ground_state": {"method": "r²SCAN", "program": "dft", "energy_above_hull_meV_per_atom": 0, "magnetic_order": "antiferromagnetic", "kind_of_order_is_decided_in_this_method": false}, "notes_on_the_results": {"notes": ["The remaining notes are on the crystal's structure and ground state.", "The magnetic order is undecided, since the lowest states are too close to rank with confidence.", "The gap depends on the order: in r²SCAN and on the same k-points, another state, with a net moment of 7.0 μB per formula unit, has a gap that is 0.07 eV narrower."]}, "run_times": {"this_property": ["HSE06 single point (80 atoms, 2×2×2 k-mesh, spin-polarised): 3.6 min on 16 vCPUs (AMD EPYC).", "HSE06 DFPT permittivity and Born charges with their ground state (80 atoms, 2×2×2 k-mesh, spin-polarised): 2.1 h on 32 vCPUs (Intel Xeon).", "Together these used 70 vCPU-hours."]}}